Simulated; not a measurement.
{"formula": "MgV4GaC2", "space_group": "P-6m2", "property": "plasma frequency and Fermi velocity", "method": {"name": "r²SCAN", "program": "The DFT code and BoltzTraP2 26.3.1", "known_error": "In our tests on 28 metals, its plasma frequencies missed the measured ones by 13% in the median and were mostly too high, most of all in the magnets Fe and FeSn, at 1.7 and 2.6 times the measured."}, "notes": ["BoltzTraP2 interpolated the bands from 156 irreducible k-points. The sums over the Fermi surface are at 300 K, without spin–orbit coupling. The plasma frequency is Drude's, unscreened. All electrons are taken to have one mean free path λ, which isn't calculated. Correlations that make electrons heavier are left out."], "structure": {"cell": {"a": 2.935, "c": 13.389}, "sites": [["Mg", "1a", 0, 0, 0], ["V", "2g", 0, 0, 0.3436], ["V", "2h", "1/3", "2/3", 0.182], ["Ga", "1d", "1/3", "2/3", 0.5], ["C", "2i", "2/3", "1/3", 0.2607]], "relaxed_in": "r²SCAN", "starting_structure": "a calculated one from the Open Quantum Materials Database"}, "values": {"plasma_frequency_eV": 2.7, "rms_fermi_velocity_1e5_m_per_s": 2.61, "resistivity_times_mean_free_path_1e-16_ohm_m2": 20.0, "lowest_plasma_frequency_eV": 1.35, "highest_plasma_frequency_eV": 3.17, "resistivity_times_mean_free_path_along_best_axis_1e-16_ohm_m2": 15.0, "resistivity_times_mean_free_path_along_worst_axis_1e-16_ohm_m2": 61.7}, "ground_state": {"method": "r²SCAN", "program": "dft", "energy_above_hull_meV_per_atom": 62, "magnetic_order": "none"}, "notes_on_the_results": {"notes": ["The plasma frequency is 3.17 eV in the ab plane and 1.35 along c, with a root mean square of 2.70. On their own k-mesh, these sums have 0.51 states per eV and atom at the Fermi level.", "The resistivity times λ is 15.0 × 10⁻¹⁶ Ω m² in the ab plane and 61.7 along c, with a harmonic mean of 20.0."]}, "run_times": {"this_property": ["r²SCAN single point with band energies, 2 runs (8 atoms, 507 k-points): 10 s (bands at 90 k-points) and 15 s (bands at 156 k-points) on 4 vCPUs (AMD EPYC).", "r²SCAN single point with band energies (8 atoms, 507 k-points, bands at 320 k-points): 12 s on 16 vCPUs (AMD EPYC).", "BoltzTraP2, band interpolation and Boltzmann transport, 2 runs (8 atoms, 8 bands): 3 s (90 irreducible k-points) and 4 s (156 irreducible k-points) on 4 vCPUs (Intel Xeon).", "Together these used 5.3 vCPU-minutes."]}}